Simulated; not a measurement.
{"formula": "Na3AsSO3·7H2O", "space_group": "P2_1", "property": "orbital make-up of the electronic states", "method": {"name": "r²SCAN, with Löwdin's projections of the states", "program": "our DFT code", "known_error": "In our tests on 61 crystals, our DFT code and VASP agreed within 0.05 eV on a centre and 1 point on a share nine times in ten, but another choice of orbitals often changes a share by 10 to 60% of itself, and typically moves a centre by 0.1 eV, or by 0.3 for an early metal's d and 0.7 for a metal's p."}, "notes": ["Our DFT code projects the states on free atoms' orbitals, made orthogonal by Löwdin's method, and our own script averages over energy, so counts and shares are approximate.", "A shell's centre is the mean energy of the middle 80% of its filled states, over all its element's atoms, and its marks are the means around their 10% and 90% points. Its count includes its share of the bonds, so a formally empty shell has one too.", "Energies are from the valence-band top, and states are counted down to −12 eV, or −17 for As 4s. A shell may have gaps between its marks, so its centre is a mean and needn't be a level. Weight in a distant band can pull a mark far out, and the centre too.", "The shares of the highest filled and the lowest empty state are means over any states that are degenerate with them. Those within 0.3 eV can differ, since a flatter band nearby can outweigh that state.", "The remaining notes are on the crystal's structure and ground state.", "The gap in r²SCAN is typically 20 to 30% too narrow, by our tests."], "caution": "Some of these results are doubtful; see the notes after them.", "structure": {"cell": {"a": 6.643, "b": 12.646, "c": 6.913, "beta": 91.45}, "sites": [["Na", "2a", 0.2321, 0, 0.2083], ["Na", "2a", 0.2119, 0.9032, 0.6644], ["Na", "2a", 0.2155, 0.2621, 0.3341], ["H", "2a", 0.0008, 0.3095, 0.6838], ["H", "2a", 0.1216, 0.4144, 0.6528], ["H", "2a", 0.1858, 0.6874, 0.5986], ["H", "2a", 0.1747, 0.1177, 0.6173], ["H", "2a", 0.1909, 0.7022, 0.8253], ["H", "2a", 0.1949, 0.1744, 0.9519], ["H", "2a", 0.3463, 0.5438, 0.5939], ["H", "2a", 0.3164, 0.5141, 0.8168], ["H", "2a", 0.3651, 0.8163, 0.0051], ["H", "2a", 0.4041, 0.098, 0.5693], ["H", "2a", 0.4356, 0.7569, 0.4443], ["H", "2a", 0.4263, 0.1676, 0.0139], ["H", "2a", 0.5365, 0.8688, 0.4019], ["H", "2a", 0.4784, 0.4046, 0.0465], ["As", "2a", 0.1986, 0.6209, 0.2028], ["O", "2a", -0.0071, 0.3807, 0.6227], ["O", "2a", 0.0221, 0.1848, 0.7595], ["O", "2a", 0.1149, 0.7207, 0.7049], ["O", "2a", 0.2655, 0.0802, 0.5275], ["O", "2a", 0.2884, 0.1637, 0.0633], ["O", "2a", 0.3265, 0.6855, 0.0299], ["O", "2a", 0.3382, 0.6307, 0.4131], ["O", "2a", 0.3787, 0.8922, -0.0275], ["O", "2a", 0.3704, 0.4894, 0.6954], ["O", "2a", 0.4928, 0.8215, 0.5038], ["S", "2a", 0.1437, 0.4616, 0.11]], "relaxed_in": "r²SCAN", "starting_structure": "a calculated one from the Materials Project"}, "values": {"filled_shells": {"H 1s": {"electrons_per_atom": 0.4, "centre_eV": -7.04, "lower_mark_eV": -8.3, "upper_mark_eV": -4.1}, "As 4s": {"electrons_per_atom": 0.7, "centre_eV": -8.95, "lower_mark_eV": -12.0, "upper_mark_eV": -6.2}, "As 4p": {"electrons_per_atom": 1.6, "centre_eV": -5.04, "lower_mark_eV": -11.9, "upper_mark_eV": -3.0}, "O 2p": {"electrons_per_atom": 5.0, "centre_eV": -3.41, "lower_mark_eV": -7.6, "upper_mark_eV": -1.1}, "S 3p": {"electrons_per_atom": 4.8, "centre_eV": -0.7, "lower_mark_eV": -4.0, "upper_mark_eV": 0.0}}, "shares_within_0.3_eV_of_the_valence_band_top_percent": {"S 3p": 75, "O 2p": 21, "H 1s": 1, "As 4p": 1, "the rest": 2}, "shares_within_0.3_eV_of_the_conduction_band_bottom_percent": {"H 1s": 16, "As 4s": 14, "O 2p": 9, "S 3p": 9, "the rest": 51}, "shares_of_the_highest_filled_state_percent": {"S 3p": 77, "O 2p": 20, "As 4p": 1, "H 1s": 1, "the rest": 1}, "shares_of_the_lowest_empty_state_percent": {"H 1s": 16, "As 4s": 12, "S 3p": 7, "O 2p": 7, "the rest": 57}}, "ground_state": {"method": "r²SCAN", "program": "our DFT code", "energy_above_hull_meV_per_atom": 0, "magnetic_order": "none"}, "notes_on_the_results": {"notes": ["What a shell has below the lowest energy that is counted, as in the 2s bands of N, O and F, is left out, so its count can be short. That limit may run through a band here, so the marks and centres of As 4p may depend on it.", "The rest of the states lies in shells that aren't named, such as most elements' outer s, or in no orbital, as between the atoms. At the conduction-band bottom it is so large that the named shells are a poor description. Most metals' empty p shells aren't projected on, so their neighbours' counts and shares take in part of that weight."]}, "run_times": {"this_property": ["Our DFT code, r²SCAN single point with density of states (58 atoms, 48 k-points, 360-point k-mesh for the density of states): 3.3 min on 16 vCPUs (AMD EPYC)."]}}